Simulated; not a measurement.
{"formula": "NiF2", "space_group": "Pa-3", "property": "altermagnetism and spin splitting", "method": {"name": "r²SCAN+U (U = 2.4 eV on Ni)", "program": "dft", "known_error": "Its classing of a given order agreed with a second analysis for all 137 antiferromagnets in our tests, and r²SCAN overstated the largest splitting by 40% in the one metal that we set against photoemission (Yang et al., arXiv:2405.12575)."}, "notes": ["These values belong to the calculated collinear order, which may well not be the real one, and another order would have others.", "The remaining notes are on the crystal's structure and ground state.", "In our tests on five chlorides and bromides, the gap in r²SCAN with a U was up to 1.5 eV too narrow. We have tested no fluoride, whose gap may be several eV too narrow.", "r²SCAN+U can choose the wrong magnetic order, or give one to a crystal that really has none."], "caution": "Some of these results are doubtful; see the notes after them.", "structure": {"cell": {"a": 4.956}, "sites": [["Ni", "4a", 0, 0, 0], ["F", "8c", 0.3442, 0.3442, 0.3442]], "relaxed_in": "r²SCAN+U (U = 2.4 eV on Ni)", "starting_structure": "a calculated one from the Alexandria database"}, "values": {"is_altermagnet": true, "largest_spin_moment_within_a_sphere_μB": 1.76, "wave_type": "d", "mean_splitting_in_the_top_1_eV_of_filled_states_eV": 0.028, "mean_splitting_in_the_bottom_1_eV_of_empty_states_eV": 0.009, "largest_splitting_in_those_filled_states_eV": 0.176, "is_clearly_below_other_sorts_of_order": false, "best_other_order_less_best_altermagnet_meV_per_magnetic_atom": 0.2}, "measured": ["Measured on NiF2 (tetragonal, P42/mnm): ordered moment 2 μB (for Ni, 23 K).", "Measured on NiF2 (rutile with small orthorhombic distortion below TN, P42/mnm): ordered moment 1.96 μB (single crystal, for Ni, 10 K, high-energy nonresonant magnetic x-ray diffraction)."], "ground_state": {"method": "r²SCAN+U", "program": "dft", "energy_above_hull_meV_per_atom": 41, "magnetic_order": "antiferromagnetic"}, "notes_on_the_results": {"notes": ["In the calculated order, spins are opposed in 2/3 of the Ni–Ni pairs at 3.50 Å and in none at 4.96 Å. The real crystal's pattern can be another.", "It is an altermagnet, of d-wave type. No translation or inversion takes one spin's atoms to the other's, but a twofold screw rotation does. So the two spins' bands are split, with a sign that changes across two surfaces through Γ. Of the orders that were searched, the best that isn't an altermagnet lies within 0.5 meV per Ni of it, which is too close to rank. That compares the best order of each sort on the structure and k-points of the search's rougher runs, and so leaves out what each gains by relaxing. An order that alternates from cell to cell is no altermagnet. For each of the 7 distinct ways to double the cell, the one that is most like this order was also run, with no atom moved from this order's own relaxed structure. The lowest of those, which alternates across the (100) planes, lies within 0.5 meV per Ni of it, which is too close to rank. The energy that is given for the best other order counts the lowest of the doubled cells too.", "The splittings leave out spin–orbit coupling, and are between each band and the same band of the other spin at its k-point. A mean splitting is over a mesh of 1,009 k-points that is skewed to keep off the planes where symmetry allows no splitting. The largest splitting found in the top 1 eV of the filled states is 0.18 eV, between −1.04 and −0.87 eV from the valence top, at a point near k = (0.29, 0.22, 0.21). Bands are paired in order of energy, which understates a splitting where they cross. Here k is in the reciprocal axes of the conventional cell.", "The remaining notes are on the crystal's structure and ground state.", "The crystal lies 41 meV per atom above another structure of this formula, a measured one (COD 2100985) in space group P4_2/mnm."]}, "run_times": {"this_property": ["r²SCAN+U single point with band energies, 2 runs (12 atoms, 432 k-points, bands at 252 k-points, spin-polarised): 12 to 26 s each on 16 vCPUs.", "r²SCAN+U single point, 4 runs (spin-polarised): from 22 s (12 atoms, 128 k-points) to 51 s (24 atoms, 64 k-points) on 4 vCPUs (Intel Xeon), summing to 2.9 min.", "r²SCAN+U single point, 4 runs (24 atoms, spin-polarised): from 8 s (64 k-points) to 29 s (4×4×4 k-mesh) on 16 vCPUs, summing to 63 s.", "Together these used 38 vCPU-minutes."]}}